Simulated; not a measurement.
{"formula": "BaCrF6", "space_group": "C2/m", "property": "effective masses", "method": {"name": "r²SCAN+U without spin–orbit coupling or phonons, as the bare bands' conductivity masses, averaged over each edge's carriers at 300 K", "program": "The DFT code and BoltzTraP2 26.3.1"}, "notes": ["A carrier's mass is the harmonic mean over directions.", "The distance to the next band is the least at one k-point, among the states within 0.1 eV of the edge.", "A density-of-states mass is that of one band with both spins which would hold as many carriers.", "The moments are held in their order, which a real crystal may have lost at 300 K. Another order, even of nearly the same energy, can halve or double a heavy mass.", "Values are capped at 50 mₑ. A heavier mass is only rough, and the interpolation's noise can make it far too light.", "These masses can depend strongly on the U, and with the same U two codes differed by a quarter in one of our tests. Real carriers in such a crystal may hop as small polarons, which are left out.", "Coordinates of k are in the reciprocal axes of the conventional cell.", "The remaining notes are on the crystal's structure and ground state.", "In our tests on five chlorides and bromides, the gap in r²SCAN with a U was up to 1.5 eV too narrow. We have tested no fluoride, whose gap may be several eV too narrow.", "r²SCAN+U can choose the wrong magnetic order, or give one to a crystal that really has none.", "With a U, an order of the d orbitals can distort a crystal far more than it really does."], "caution": "Some of these results are doubtful; see the notes after them.", "values": {"electron_mass_mₑ": 21, "electron_masses_by_direction_mₑ": {"at 3° from c": 9.4, "at 3° from the normal to the bc plane": 44, "along b": "over 50"}, "electron_density_of_states_mass_mₑ": 10, "effective_density_of_conduction_states_at_300_K_per_cm3": 8.3e+20, "conduction_bottom_at": "zone-boundary point k = (0, 1, 0)", "distance_to_the_next_conduction_band_of_its_spin_eV": 2.5, "distance_to_the_conduction_bottom_of_the_other_spin_eV": 1.5, "hole_mass_mₑ": 6.8, "hole_masses_by_direction_mₑ": {"along b": 4.8, "at 23° from a": 6.4, "at 23° from the normal to the ab plane": 13}, "hole_density_of_states_mass_mₑ": 4.4, "effective_density_of_valence_states_at_300_K_per_cm3": 2.3e+20, "valence_top_at": "zone-boundary point k = (0, 1, 0)", "distance_to_the_next_valence_band_of_its_spin_eV": 0.09, "distance_to_the_valence_top_of_the_other_spin_eV": 1.25}, "structure": {"cell": {"a": 6.433, "b": 7.429, "c": 4.774, "beta": 102.79}, "sites": [["Ba", "2a", 0, 0, 0], ["Cr", "2d", 0, 0.5, 0.5], ["F", "4i", 0.2289, 0, 0.577], ["F", "8j", 0.0949, 0.3299, 0.7697]], "relaxed_in": "r²SCAN+U (U = 1 eV on Cr)", "starting_structure": "a measured one from the Crystallography Open Database"}, "ground_state": {"method": "r²SCAN+U", "program": "dft", "energy_above_hull_meV_per_atom": 0, "magnetic_order": "ferromagnetic", "kind_of_order_is_decided_in_this_method": false}, "notes_on_the_results": {"notes": ["Electrons, whose edge lies at the zone-boundary point k = (0, 1, 0): 9.38 mₑ at 3° from c, 43.9 at 3° from the normal to the bc plane and 94 along b, with a harmonic mean of 21.4. Their density-of-states mass, that of one band with both spins which would hold as many carriers as all their valleys do, is 10.3 mₑ. At the edge's own wavevector, the next band of its spin lies 2.86 eV higher. Among the states within 0.1 eV of the edge, that vertical distance falls to about 2.50 eV. The other spin's edge lies about 1.50 eV higher.", "The gap of these bands, 1.07 eV, is well under HSE06's, 3.08, but HSE06 can overstate the gaps of such compounds, so either may be the nearer.", "The remaining notes are on the crystal's structure and ground state.", "The crystal's relaxation began in space group R-3m with 8 atoms in the primitive cell, and didn't keep that symmetry.", "Learned potentials relaxed some other structures of this formula and put them higher, and DFT didn't calculate them, so one may still be lower.", "The magnetic order is undecided, since the lowest states are too close to rank with confidence.", "The gap depends on the order: in r²SCAN+U and on the same k-points, another state, with opposed spins and no net moment, has a gap that is 0.10 eV wider."], "on_the_method": {"known_error": "We have no test on magnets or on bands as narrow as its electrons' and holes', whose masses depend strongly on the functional and the U, and whose real carriers often hop as small polarons."}}, "run_times": {"this_property": ["r²SCAN+U single point with band energies, 4 runs (8 atoms, 384 k-points, spin-polarised): from 12 s (bands at 149 k-points) to 35 s (bands at 320 k-points) on 16 vCPUs, summing to 85 s.", "BoltzTraP2, band interpolation and Boltzmann transport (8 atoms, 3 bands, 279 irreducible k-points): 3 s on 4 vCPUs (AMD EPYC).", "Together these used 23 vCPU-minutes."]}}